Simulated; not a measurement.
{"material": "amorphous SiO₂/largely crystalline HfO₂ with an oxide layer of 75% Be and 25% Ge", "family": "dipole layers between amorphous silica and largely crystalline hafnia", "design": {"dopant": "Be", "codopant": "Ge", "share": 25}, "added_cations_1e14_per_cm2": {"Be": 5.44, "Ge": 1.81}, "method": "Learned potentials made this structure. NEP89 quenched the two films, and PET-MAD relaxed them, and then, with every mass set to 25 u, melted the middle of the stack at 5000 K, held it at 3200 K for 4.5 ps, cooled it to 1400 K in 9 ps and then to 100 K, and relaxed it. r²SCAN at 500 eV (PAW, Γ point, dipole correction) then relaxed it for up to 12 steps, towards 0.12 eV/Å. Atoms tagged 0 stayed where the potentials put them, and those tagged 2 moved as one body. The undoped stacks' and crystalline oxides' values were calculated beforehand in the DFT code, with the same PAW files. A threshold shift is the vacuum step of a blank, which is the same stack with a layer of HfO₂, less this stack's.", "check_against_measurements": "This method missed its check: for six elements, differences between mean shifts were 0.32 V off, where 0.25 was allowed and predicting no change gives 0.44. That supports a large change's direction, and not its size. The other quantities are unchecked. No measured shift was compared for Be. No measured shift was compared for Ge.", "limits": "There is no silicon channel, gate metal or fixed charge, and the layer was put at the interface by hand. The potentials have no explicit long-range electrostatics. PET-MAD's energies favour large dipoles more than r²SCAN's do, so it probably exaggerates differences between layers. The slab's free faces can set its gap. The melt's height is fixed by an assumed volume for each oxide, which the added thickness mostly repeats.", "note": "This is one small glass. Its step scatters from glass to glass by 0.6 to 1.2 V, depending on the layer, so only the mean of many is a prediction. A state's shares are as the DFT code divides it among the atoms, and another division would give other shares.", "zero_of_the_shifts": "The blank only adds HfO₂ to HfO₂, which should shift nothing, yet its vacuum step lies 0.26 ± 0.05 V from that of the stack with no layer, for an unknown cause. So the zero of these shifts is unsure by about that much, and those from the blank were mostly more negative than the measured ones.", "threshold_shift_of_all_cells_V": {"mean": 0.095, "standard_error": 0.079, "cells": 124, "mean_from_the_stack_with_no_layer": 0.355}, "r2SCAN": {"vacuum_step_hafnia_less_silica_eV": -0.097, "slab_gap_eV": 3.889, "highest_filled_state_shares": {"Si": 0.0, "O": 0.96, "Hf": 0.04, "Be": 0.0, "Ge": 0.0}, "lowest_empty_state_shares": {"Si": 0.06, "O": 0.58, "Hf": 0.24, "Be": 0.03, "Ge": 0.09}, "threshold_shift_V": -1.299, "largest_force_left_eV_per_angstrom": 0.101, "dopants": {"Be": {"effective_coordination_number": 3.28, "oxygen_bond_angstrom": 1.58, "share_of_its_oxygens_on_Si": 0.12, "share_of_its_oxygens_on_Hf": 0.88}, "Ge": {"effective_coordination_number": 3.99, "oxygen_bond_angstrom": 1.768, "share_of_its_oxygens_on_Si": 0.0, "share_of_its_oxygens_on_Hf": 0.86}}, "Si_O_Si_bridges": 46, "oxygens_on_one_Si": 4, "O_O_bonds": 0}, "structure_from_the_learned_potentials": {"cell_angstrom": [10.5, 10.5, 28.0], "elements": "Si O O Si O O O O O O O O O O Si O O O O Si O Si O Si O O O Si O O Si O Si Si O O O O O Si O O Si Si Si Si Si O O O O O O Si Si O O O Si Si Si Si O O O O O O Si Si O O O O Hf O O Hf Hf O O Hf O O O O O Hf Hf O O Hf Hf O O Hf O O O O O Hf O O O Hf Hf Hf O O Hf O O O Hf O O O O O O O O Hf O Hf Hf Hf Hf O O O O O O O O Hf Hf Hf Hf O O O Be O Be O Be Ge O O O Ge Be Be O O O O Be O", "tags": "100111110011010010000000101011011001100100010100000110010011110011111001221221222221111112221121211121212221121212221122112211212111221212221111111111111111111111", "positions_angstrom": [[5.342, 5.026, 9.952], [6.033, 1.217, 6.362], [3.886, 8.082, 8.678], [2.918, 3.208, 11.105], [1.324, 0.941, 12.129], [10.354, 4.726, 14.241], [10.209, 0.328, 9.983], [6.741, 4.303, 10.362], [4.447, 2.524, 8.088], [1.002, 2.716, 5.325], [3.354, 2.479, 12.484], [8.053, 2.36, 11.717], [8.086, 0.843, 8.048], [1.291, 7.798, 9.672], [3.244, 1.565, 8.618], [6.092, 9.52, 7.894], [1.505, 3.978, 11.423], [9.304, 9.105, 8.097], [6.905, 5.936, 6.09], [1.547, 9.244, 5.929], [5.449, 5.414, 8.341], [9.769, 4.477, 8.558], [0.288, 3.91, 7.458], [2.596, 6.413, 6.052], [8.377, 7.732, 12.535], [10.462, 9.365, 5.65], [8.106, 9.466, 10.334], [6.982, 0.121, 7.064], [7.706, 4.1, 13.679], [4.033, 4.14, 10.393], [2.14, 1.703, 5.94], [9.224, 4.691, 11.615], [4.269, 6.789, 12.239], [4.805, 9.402, 8.865], [7.857, 9.764, 5.996], [8.972, 3.35, 9.395], [2.945, 7.408, 11.544], [8.753, 5.523, 7.868], [1.642, 5.239, 5.454], [2.816, 0.987, 12.898], [5.622, 3.816, 6.189], [9.032, 7.354, 6.033], [8.516, 5.862, 6.304], [8.082, 9.205, 11.953], [4.952, 2.414, 6.538], [0.23, 10.464, 11.486], [9.152, 8.893, 6.461], [4.192, 6.049, 6.032], [2.104, 0.169, 5.388], [2.278, 7.878, 5.347], [9.487, 4.816, 5.442], [2.696, 1.988, 10.052], [0.829, 9.009, 11.822], [5.515, 5.344, 6.705], [2.284, 7.912, 8.429], [5.262, 9.437, 10.406], [2.138, 6.531, 7.607], [2.01, 1.713, 7.576], [8.892, 10.267, 9.13], [1.414, 7.645, 11.257], [0.303, 5.011, 11.157], [8.134, 3.61, 10.763], [3.814, 0.082, 8.456], [1.738, 9.137, 7.532], [0.211, 5.282, 9.59], [9.332, 10.31, 12.436], [5.209, 6.258, 11.003], [3.986, 10.494, 12.363], [5.219, 9.517, 12.025], [0.465, 4.179, 5.867], [3.65, 2.209, 5.59], [5.046, 8.098, 12.779], [7.336, 10.278, 22.608], [2.088, 3.267, 22.626], [7.937, 8.787, 18.694], [2.088, 10.272, 22.614], [4.532, 6.764, 22.675], [1.475, 8.505, 18.494], [5.961, 3.267, 21.134], [9.776, 3.271, 22.672], [7.336, 3.274, 22.602], [0.716, 10.272, 21.142], [9.777, 6.774, 22.666], [8.991, 10.23, 15.074], [4.742, 9.532, 16.197], [8.805, 0.176, 18.545], [1.664, 5.774, 16.284], [0.31, 2.929, 15.276], [9.81, 8.64, 16.041], [2.088, 6.774, 22.624], [4.532, 3.262, 22.67], [0.718, 3.273, 21.151], [1.948, 5.171, 18.37], [9.827, 8.335, 17.979], [10.101, 5.022, 20.856], [2.792, 0.165, 16.38], [2.124, 8.52, 20.662], [0.8, 10.365, 19.058], [6.25, 10.162, 18.95], [10.101, 4.387, 16.648], [7.373, 8.521, 20.657], [3.301, 4.987, 15.194], [10.099, 8.523, 20.85], [0.763, 6.626, 19.054], [2.127, 5.024, 20.669], [8.631, 8.522, 22.239], [3.38, 1.514, 22.247], [5.155, 3.255, 17.006], [5.162, 4.113, 15.152], [7.374, 5.03, 20.653], [0.072, 1.621, 18.338], [4.531, 10.264, 22.672], [7.673, 8.337, 16.644], [9.777, 10.272, 22.665], [8.627, 1.522, 22.236], [7.371, 1.523, 20.65], [3.095, 7.048, 18.304], [8.01, 5.856, 17.743], [10.1, 1.525, 20.852], [4.844, 1.515, 20.851], [2.527, 0.609, 14.418], [9.54, 2.045, 13.895], [4.85, 5.018, 20.86], [3.38, 8.514, 22.248], [5.938, 2.998, 18.843], [4.635, 8.219, 17.819], [8.628, 5.022, 22.239], [8.794, 5.891, 13.588], [5.962, 10.268, 21.14], [3.569, 4.353, 17.329], [7.19, 3.705, 16.403], [3.158, 9.644, 18.151], [2.124, 1.527, 20.662], [4.848, 8.516, 20.857], [3.781, 5.826, 13.421], [7.338, 6.773, 22.618], [0.954, 3.396, 18.952], [0.718, 6.773, 21.148], [5.967, 6.768, 21.145], [3.383, 5.015, 22.252], [7.235, 1.427, 18.594], [2.172, 3.471, 14.832], [1.249, 9.138, 16.408], [1.476, 1.638, 16.835], [5.533, 0.322, 16.352], [9.544, 1.774, 16.526], [6.752, 4.416, 14.922], [6.73, 9.944, 12.498], [8.393, 2.831, 13.135], [6.922, 6.714, 16.593], [4.451, 1.462, 16.608], [5.18, 6.706, 16.49], [9.862, 6.927, 15.107], [8.527, 4.21, 17.454], [0.223, 5.621, 15.607], [8.427, 0.834, 16.06], [6.962, 0.91, 16.554], [8.746, 2.95, 18.656], [0.536, 6.431, 11.91], [7.299, 6.012, 14.994], [9.312, 0.54, 13.829], [6.266, 7.479, 18.747]]}, "structure_after_r2SCAN": {"cell_angstrom": [10.5, 10.5, 28.0], "elements": "Si O O Si O O O O O O O O O O Si O O O O Si O Si O Si O O O Si O O Si O Si Si O O O O O Si O O Si Si Si Si Si O O O O O O Si Si O O O Si Si Si Si O O O O O O Si Si O O O O Hf O O Hf Hf O O Hf O O O O O Hf Hf O O Hf Hf O O Hf O O O O O Hf O O O Hf Hf Hf O O Hf O O O Hf O O O O O O O O Hf O Hf Hf Hf Hf O O O O O O O O Hf Hf Hf Hf O O O Be O Be O Be Ge O O O Ge Be Be O O O O Be O", "tags": "100111110011010010000000101011011001100100010100000110010011110011111001221221222221111112221121211121212221121212221122112211212111221212221111111111111111111111", "positions_angstrom": [[5.329, 5.168, 9.96], [6.033, 1.217, 6.362], [3.886, 8.082, 8.678], [2.925, 3.328, 11.057], [1.357, 1.068, 12.074], [10.384, 5.236, 14.222], [10.245, 0.451, 9.902], [6.769, 4.573, 10.403], [4.447, 2.524, 8.088], [1.002, 2.716, 5.325], [3.392, 2.641, 12.436], [7.922, 2.661, 11.859], [8.086, 0.843, 8.048], [1.287, 7.845, 9.658], [3.244, 1.565, 8.618], [6.092, 9.52, 7.894], [1.518, 4.094, 11.388], [9.304, 9.105, 8.097], [6.905, 5.936, 6.09], [1.547, 9.244, 5.929], [5.449, 5.414, 8.341], [9.769, 4.477, 8.558], [0.288, 3.91, 7.458], [2.596, 6.413, 6.052], [8.41, 8.088, 12.538], [10.462, 9.365, 5.65], [8.116, 9.66, 10.33], [6.982, 0.121, 7.064], [7.712, 4.553, 13.745], [4.051, 4.242, 10.359], [2.14, 1.703, 5.94], [9.252, 4.858, 11.614], [4.234, 7.062, 12.172], [4.805, 9.402, 8.865], [7.857, 9.764, 5.996], [8.939, 3.41, 9.449], [2.941, 7.84, 11.568], [8.753, 5.523, 7.868], [1.642, 5.239, 5.454], [2.83, 1.173, 12.867], [5.622, 3.816, 6.189], [9.032, 7.354, 6.033], [8.516, 5.862, 6.304], [8.087, 9.542, 11.955], [4.952, 2.414, 6.538], [0.218, 10.653, 11.439], [9.152, 8.893, 6.461], [4.192, 6.049, 6.032], [2.104, 0.169, 5.388], [2.278, 7.878, 5.347], [9.487, 4.816, 5.442], [2.706, 2.079, 10.027], [0.658, 9.146, 11.76], [5.515, 5.344, 6.705], [2.284, 7.912, 8.429], [5.265, 9.534, 10.395], [2.138, 6.531, 7.607], [2.01, 1.713, 7.576], [8.934, 10.327, 9.093], [1.396, 7.836, 11.247], [0.322, 5.143, 11.14], [8.125, 3.816, 10.81], [3.814, 0.082, 8.456], [1.738, 9.137, 7.532], [0.208, 5.326, 9.557], [9.323, 10.679, 12.396], [5.081, 6.465, 10.903], [3.973, 10.64, 12.354], [5.233, 9.708, 12.008], [0.465, 4.179, 5.867], [3.65, 2.209, 5.59], [5.138, 8.274, 12.746], [7.327, 10.983, 22.556], [2.08, 3.972, 22.573], [7.9, 9.477, 18.648], [2.08, 10.977, 22.561], [4.523, 7.469, 22.622], [1.444, 9.174, 18.462], [5.952, 3.972, 21.082], [9.767, 3.976, 22.619], [7.327, 3.98, 22.55], [0.707, 10.978, 21.09], [9.769, 7.479, 22.613], [9.009, 10.795, 15.035], [4.724, 10.162, 16.169], [8.798, 0.852, 18.571], [1.656, 6.351, 16.199], [0.292, 3.462, 15.273], [9.807, 9.199, 16.005], [2.079, 7.479, 22.572], [4.523, 3.967, 22.617], [0.709, 3.979, 21.098], [1.928, 5.834, 18.348], [9.792, 9.017, 17.943], [10.092, 5.727, 20.804], [2.788, 0.784, 16.391], [2.116, 9.225, 20.61], [0.797, 11.043, 19.005], [6.242, 10.863, 18.896], [10.077, 4.985, 16.614], [7.364, 9.227, 20.605], [3.233, 5.469, 15.161], [10.09, 9.228, 20.798], [0.731, 7.297, 18.996], [2.119, 5.73, 20.617], [8.622, 9.228, 22.187], [3.371, 2.22, 22.195], [5.114, 3.888, 17.022], [5.151, 4.694, 15.158], [7.365, 5.735, 20.601], [0.047, 2.282, 18.332], [4.522, 10.97, 22.62], [7.658, 8.951, 16.59], [9.768, 10.978, 22.613], [8.618, 2.227, 22.184], [7.362, 2.228, 20.598], [3.063, 7.69, 18.247], [8.003, 6.513, 17.714], [10.091, 2.23, 20.8], [4.836, 2.22, 20.798], [2.521, 0.948, 14.398], [9.616, 2.531, 13.831], [4.841, 5.724, 20.807], [3.371, 9.219, 22.195], [5.932, 3.673, 18.829], [4.614, 8.837, 17.772], [8.619, 5.727, 22.187], [8.794, 6.336, 13.634], [5.953, 10.973, 21.087], [3.525, 4.968, 17.315], [7.172, 4.294, 16.454], [3.148, 10.28, 18.127], [2.115, 2.232, 20.61], [4.839, 9.221, 20.804], [3.676, 6.106, 13.306], [7.329, 7.478, 22.566], [0.948, 4.071, 18.902], [0.71, 7.478, 21.095], [5.958, 7.474, 21.092], [3.374, 5.72, 22.2], [7.25, 2.121, 18.531], [2.179, 3.921, 14.807], [1.233, 9.73, 16.381], [1.423, 2.242, 16.789], [5.512, 0.956, 16.335], [9.478, 2.383, 16.511], [6.741, 4.941, 14.962], [6.711, 10.244, 12.455], [8.389, 3.289, 13.188], [6.908, 7.33, 16.551], [4.426, 2.092, 16.602], [5.172, 7.336, 16.444], [9.846, 7.459, 15.096], [8.522, 4.867, 17.455], [0.214, 6.171, 15.581], [8.408, 1.414, 16.0], [6.955, 1.492, 16.497], [8.763, 3.627, 18.666], [0.608, 6.565, 11.866], [7.296, 6.536, 14.997], [9.346, 1.033, 13.753], [6.234, 8.142, 18.728]]}, "run_times": ["melt and quench of 2 cells with the learned potential PET-MAD, 64 runs (162 atoms): 2,275 to 5,627 s each on 4 vCPUs (AMD EPYC, Intel Xeon).", "r²SCAN relaxation, 128 runs (162 atoms): 109 to 960 s each on 16 vCPUs (AMD EPYC, Intel Xeon).", "HSE06 single point, 4 runs (162 atoms): 334 to 816 s each on 16 vCPUs (AMD EPYC, Intel Xeon)."]}